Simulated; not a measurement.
{"formula": "Zr4GeP2", "space_group": "Cmcm", "property": "optical response and colour of a metal", "method": {"name": "r²SCAN", "program": "dft", "known_error": "In our tests on 21 metals, its reflectance near 633 nm missed the measured one by 4 percentage points in the median, but by 19 to 28 in copper, TiN and AuAl₂, and in an earlier test by 38 in VN."}, "notes": ["The spectrum is that of independent particles, without local fields or spin–orbit coupling. The free electrons' damping isn't calculated, but taken as 0.1 eV. The transitions between bands are smeared by 0.1 eV, and their lifetimes, which would smooth peaks and dips, are left out.", "A reflectance is a flat surface's at normal incidence, and the colour is that of its mirror reflection in daylight. They and ε are means over polarisations. The film is free-standing and has that mean ε, and the sunlight is AM1.5G. The sphere is far smaller than the wavelength, and a value for a range is a mean over photon energy.", "The lowest plasmon is taken as the first energy at which ε₁ rises through zero with an ε₂ under 2, or under 5 if that zero is sharp. The strongest peak of energy loss can lie far higher. Over 8 eV ε₁ often grazes zero, so the plasmon can be many eV wide, and another zero could have counted. Its energy hasn't been tested against measurement."], "values": {"unscreened_plasma_energy_of_free_electrons_eV": 2.24, "least_unscreened_plasma_energy_over_polarisations_eV": 1.87, "polarisation_of_plasmon_and_onset": "along a", "lowest_plasmon_eV": 18.0, "interband_onset_eV": null, "reflectance_percent": {"450 nm": 44, "550 nm": 43, "633 nm": 49, "650 nm": 50}, "permittivity_at_633_nm": {"ε1": 1.1, "ε2": 15}, "interband_ε2": {"0.5 eV": 59, "0.75 eV": 52, "1 eV": 43, "1.25 eV": 31, "1.5 eV": 21, "2 eV": 15, "3 eV": 13, "5 eV": 11}, "colour_CIELAB": {"L*": 72, "a*": 4, "b*": 1, "C*": 4}, "sunlight_absorbed_by_an_opaque_piece_percent": 46, "daylight_through_a_10_nm_film_percent": 32, "width_of_hyperbolic_range_eV": 0.0, "absorption_of_a_small_sphere_in_water_um2_per_um3": {"400 to 700 nm": 15, "700 to 1350 nm": 5.8}, "mean_interband_ε2_from_800_to_2500_nm": 40}, "structure": {"cell": {"a": 3.738, "b": 12.006, "c": 12.41}, "sites": [["Zr", "4a", 0, 0, 0], ["Zr", "4c", 0, 0.4412, 0.25], ["Zr", "8f", 0, 0.2721, 0.6211], ["Ge", "4c", 0, 0.104, 0.25], ["P", "8f", 0, 0.3627, 0.0619]], "relaxed_in": "r²SCAN", "starting_structure": "a calculated one from the Alexandria database"}, "ground_state": {"method": "r²SCAN", "program": "dft", "energy_above_hull_meV_per_atom": 62, "magnetic_order": "none"}, "notes_on_the_results": {"notes": ["The free electrons' plasma energy is 2.24 eV (2.6 along a, 1.9 along b and 2.2 along c). The plasmon is given for light polarised along a, where the crystal conducts best. That polarisation's ε₁ first rises through zero at 0.33 eV, but with an ε₂ of 88 that is too damped to count as a plasmon. The lowest zero that is sharp, or has little loss, is the plasmon at 18.00 eV.", "For light polarised along a, the ε₂ of the transitions between bands is already over 1 at 0.3 eV, the lowest energy that is looked at, so no onset is given. A clear window, in which it stays under 1 just above the plasmon, is looked for only where the plasmon lies under 5 eV.", "At 633 nm, by axis, ε is 0.56 + 14i along a, −1.4 + 14i along b and 4.1 + 18i along c. Depending on the polarisation, it reflects 48% along a, 50% along b and 49% along c, a contrast of 2 points.", "The absorption of a small sphere of it in water has no strong, clear peak between 0.5 and 5 eV, but rises to 45 μm² per μm³ by 5 eV. The sphere's plasmon needs ε₁ near −3.5 and a small ε₂.", "From 1.35 eV to 2.03 eV, ε₁ is negative for one polarisation and positive for another, and that is the widest of several such stretches. But to count as hyperbolic it has to be larger in size than ε₂ in both, and no such range is 0.05 eV wide. Within that stretch it comes nearest at 1.70 eV, where ε is −1.8 + 17i along a, −3.2 + 16i along b and 3.6 + 19i along c."]}, "run_times": {"this_property": ["r²SCAN single point with independent-particle optics (14 atoms, 240 k-points, 120-point k-mesh for the optics, 193 bands, k·p interpolation between the k-points): 3.0 min on 4 vCPUs (AMD EPYC)."]}}